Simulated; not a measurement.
{"series": "A free film of polar orthorhombic (Pca2₁) ZrO2 with (001) faces, 2 layers of cations thick, at its crystal's own lattice", "what_changes": "what cancels the polarisation's bound charge", "about": "These values are gathered from the members' own records, and the series may have further members that aren't given here. A pair of members is compared in the methods that have both. The methods disagree on it if two put it in opposite orders, each by more than any stated margin, and it's otherwise too close to tell if one is within that margin. Signs are counted likewise. A percentage is null where the mean size is within the margin. Agreement between methods doesn't show that they're right.", "quantities": [{"quantity": "the film's gap, in eV", "methods_and_checks": [{"for": ["nothing"], "about": "Single points, in VASP unless another code is named, on r²SCAN+rVV10 structures that the learned potential PET-MAD searched, at 0 K with static nuclei. One-shot HSE06 is HSE06's energy and levels on r²SCAN+rVV10's orbitals, without self-consistency. The crystals' ionisation energies in HSE06, one-shot or self-consistent, against 9 from photoemission on oxides and GaN: 7% off on average (our mark is 10%), and 3 are too large in size; the changes between them are 71% off (mark 50%), and 24 of 27 go the right way. This missed our marks. A search with twice the effort, from another seed, found a lower form, by over 0.02 J/m², in 0 of 40 bare films that keep their phase. The largest gain was 0.00 J/m², or 0% of their mean surface energy. The records give the forms so found, but a film with no such start may have missed as much. One-shot gaps are wider than self-consistent ones by 10% in TiO2, 32% in CeO2, and within 5% of them in our other compounds that had both."}, {"for": ["1 × (F⁻ added on the polarisation's positive face and O replaced by F on its negative one)"], "about": "Single points, in VASP unless another code is named, on r²SCAN+rVV10 structures that the learned potential PET-MAD searched, at 0 K with static nuclei. One-shot HSE06 is HSE06's energy and levels on r²SCAN+rVV10's orbitals, without self-consistency. The crystals' ionisation energies in HSE06, one-shot or self-consistent, against 9 from photoemission on oxides and GaN: 7% off on average (our mark is 10%), and 3 are too large in size; the changes between them are 71% off (mark 50%), and 24 of 27 go the right way. This missed our marks. A search with twice the effort, from another seed, found a lower form, by over 0.02 J/m², in 3 of 34 films with an ending or moved ions that keep their phase. The largest gain was 0.09 J/m², or 8% of their mean surface energy. The records give the forms so found, but a film with no such start may have missed as much. One-shot gaps are wider than self-consistent ones by 10% in TiO2, 32% in CeO2, and within 5% of them in our other compounds that had both."}, {"for": ["1 × (OH⁻ added on the polarisation's positive face and H⁺ added on its negative one)"], "about": "Single points, in VASP unless another code is named, on r²SCAN+rVV10 structures that the learned potential PET-MAD searched, at 0 K with static nuclei. One-shot HSE06 is HSE06's energy and levels on r²SCAN+rVV10's orbitals, without self-consistency. The crystals' ionisation energies in HSE06, one-shot or self-consistent, against 9 from photoemission on oxides and GaN: 7% off on average (our mark is 10%), and 3 are too large in size; the changes between them are 71% off (mark 50%), and 24 of 27 go the right way. This missed our marks. A search with twice the effort, from another seed, found a lower form, by over 0.02 J/m², in 3 of 34 films with an ending or moved ions that keep their phase. The largest gain was 0.09 J/m², or 8% of their mean surface energy. The records give the forms so found, but a film with no such start may have missed as much. With hydrogen on the faces, the levels depend on which of several nearly tied arrangements is lowest. In 33 of our first 94 watered films with several forms, those within 0.1 eV of each other differed by over 0.5 eV in the vacuum's step, and by up to 1.9 eV, or 30% of an ionisation energy. One-shot gaps are wider than self-consistent ones by 10% in TiO2, 32% in CeO2, and within 5% of them in our other compounds that had both."}], "members": [{"member": "nothing", "note": "It has left its phase, as it was cut.", "r²SCAN+rVV10": 4.41, "one-shot HSE06": 5.62, "HSE06": 5.51}, {"member": "1 × (F⁻ added on the polarisation's positive face and O replaced by F on its negative one)", "note": "It has left its phase, as it was cut.", "r²SCAN+rVV10": 4.2, "one-shot HSE06": 5.37, "HSE06": 5.28}, {"member": "1 × (OH⁻ added on the polarisation's positive face and H⁺ added on its negative one)", "note": "A film that we count as having left this phase is 0.01 J/m² lower in r²SCAN+rVV10. Its polar shift is only rough, and can be off by up to 40% of the crystal's. It's taken from its middle cations' bonded anions alone, as the film is too thin or too rearranged for their whole cages.", "r²SCAN+rVV10": 3.94, "one-shot HSE06": 5.2, "HSE06": 5.09}], "agreement": {"margin": 0.05, "all methods": {"on_each_member's_sign": {"agree": 3, "disagree": 0}, "on_each_pair's_order": {"agree": 3, "disagree": 0}}, "one-shot HSE06 against r²SCAN+rVV10": {"on_each_member's_sign": {"agree": 3, "disagree": 0}, "on_each_pair's_order": {"agree": 3, "disagree": 0}, "mean_difference": 1.21, "mean_absolute_difference_as_percent_of_the_mean_size": 29.0, "mean_absolute_difference_in_changes_between_members_as_percent_of_their_mean_size": 19.1}, "HSE06 against r²SCAN+rVV10": {"on_each_member's_sign": {"agree": 3, "disagree": 0}, "on_each_pair's_order": {"agree": 3, "disagree": 0}, "mean_difference": 1.11, "mean_absolute_difference_as_percent_of_the_mean_size": 26.5, "mean_absolute_difference_in_changes_between_members_as_percent_of_their_mean_size": 14.9}}}, {"quantity": "the vacuum's level beside the polarisation's negative face, over that beside its positive one, in eV", "methods_and_checks": [{"for": ["nothing"], "about": "Single points, in VASP unless another code is named, on r²SCAN+rVV10 structures that the learned potential PET-MAD searched, at 0 K with static nuclei. One-shot HSE06 is HSE06's energy and levels on r²SCAN+rVV10's orbitals, without self-consistency. It hasn't been checked against measurements. A search with twice the effort, from another seed, found a lower form, by over 0.02 J/m², in 0 of 40 bare films that keep their phase. The largest gain was 0.00 J/m², or 0% of their mean surface energy. The records give the forms so found, but a film with no such start may have missed as much."}, {"for": ["1 × (F⁻ added on the polarisation's positive face and O replaced by F on its negative one)"], "about": "Single points, in VASP unless another code is named, on r²SCAN+rVV10 structures that the learned potential PET-MAD searched, at 0 K with static nuclei. One-shot HSE06 is HSE06's energy and levels on r²SCAN+rVV10's orbitals, without self-consistency. It hasn't been checked against measurements. A search with twice the effort, from another seed, found a lower form, by over 0.02 J/m², in 3 of 34 films with an ending or moved ions that keep their phase. The largest gain was 0.09 J/m², or 8% of their mean surface energy. The records give the forms so found, but a film with no such start may have missed as much."}, {"for": ["1 × (OH⁻ added on the polarisation's positive face and H⁺ added on its negative one)"], "about": "Single points, in VASP unless another code is named, on r²SCAN+rVV10 structures that the learned potential PET-MAD searched, at 0 K with static nuclei. One-shot HSE06 is HSE06's energy and levels on r²SCAN+rVV10's orbitals, without self-consistency. It hasn't been checked against measurements. A search with twice the effort, from another seed, found a lower form, by over 0.02 J/m², in 3 of 34 films with an ending or moved ions that keep their phase. The largest gain was 0.09 J/m², or 8% of their mean surface energy. The records give the forms so found, but a film with no such start may have missed as much. With hydrogen on the faces, the levels depend on which of several nearly tied arrangements is lowest. In 33 of our first 94 watered films with several forms, those within 0.1 eV of each other differed by over 0.5 eV in the vacuum's step, and by up to 1.9 eV, or 30% of an ionisation energy."}], "members": [{"member": "nothing", "note": "It has left its phase, as it was cut.", "r²SCAN+rVV10": 0.0, "r²SCAN": 0.0, "PBEsol": 0.0, "LDA": 0.0}, {"member": "1 × (F⁻ added on the polarisation's positive face and O replaced by F on its negative one)", "note": "It has left its phase, as it was cut.", "r²SCAN+rVV10": -0.86, "r²SCAN": -0.87, "PBEsol": -0.81, "LDA": -0.81}, {"member": "1 × (OH⁻ added on the polarisation's positive face and H⁺ added on its negative one)", "note": "A film that we count as having left this phase is 0.01 J/m² lower in r²SCAN+rVV10. Its polar shift is only rough, and can be off by up to 40% of the crystal's. It's taken from its middle cations' bonded anions alone, as the film is too thin or too rearranged for their whole cages.", "r²SCAN+rVV10": -0.29, "r²SCAN": -0.28, "PBEsol": -0.32, "LDA": -0.34}], "agreement": {"margin": 0.05, "all methods": {"on_each_member's_sign": {"agree": 2, "disagree": 0, "too_close_to_tell": 1}, "on_each_pair's_order": {"agree": 3, "disagree": 0}}, "r²SCAN against r²SCAN+rVV10": {"on_each_member's_sign": {"agree": 2, "disagree": 0, "too_close_to_tell": 1}, "on_each_pair's_order": {"agree": 3, "disagree": 0}, "mean_difference": 0.0, "mean_absolute_difference_as_percent_of_the_mean_size": 1.7, "mean_absolute_difference_in_changes_between_members_as_percent_of_their_mean_size": 2.3}, "PBEsol against r²SCAN+rVV10": {"on_each_member's_sign": {"agree": 2, "disagree": 0, "too_close_to_tell": 1}, "on_each_pair's_order": {"agree": 3, "disagree": 0}, "mean_difference": 0.00667, "mean_absolute_difference_as_percent_of_the_mean_size": 7.0, "mean_absolute_difference_in_changes_between_members_as_percent_of_their_mean_size": 9.3}, "LDA against r²SCAN+rVV10": {"on_each_member's_sign": {"agree": 2, "disagree": 0, "too_close_to_tell": 1}, "on_each_pair's_order": {"agree": 3, "disagree": 0}, "mean_difference": 0.0, "mean_absolute_difference_as_percent_of_the_mean_size": 8.7, "mean_absolute_difference_in_changes_between_members_as_percent_of_their_mean_size": 11.6}}}]}